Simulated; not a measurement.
{"formula": "ZrPdGa", "space_group": "P6_3/mmc", "property": "orbital make-up of the electronic states", "method": {"name": "r²SCAN, with Löwdin's projections of the states", "program": "our DFT code", "known_error": "In our tests on 61 crystals, our DFT code and VASP agreed within 0.05 eV on a centre and 1 point on a share nine times in ten, but another choice of orbitals often changes a share by 10 to 60% of itself, and typically moves a centre by 0.1 eV, or by 0.3 for an early metal's d and 0.7 for a metal's p."}, "notes": ["Our DFT code projects the states on free atoms' orbitals, made orthogonal by Löwdin's method, and our own script averages over energy, so counts and shares are approximate.", "A shell's centre is the mean energy of the middle 80% of its filled states, over all its element's atoms, and its marks are the means around their 10% and 90% points. Its count includes its share of the bonds, so a formally empty shell has one too.", "Energies are from the Fermi level, and states are counted down to −12 eV, or −17 for Zr 4d, Ga 4s and Ga 4p. A shell may have gaps between its marks, so its centre is a mean and needn't be a level. Weight in a distant band can pull a mark far out, and the centre too.", "Densities of states are of both spins, and are converged to about 5%, except beside narrow peaks and in dips. Those at the Fermi level are averaged over about 0.1 eV, so beside a steep edge they take in its tail.", "The rest of the states lies in shells that aren't named, such as most elements' outer s, or in no orbital, as between the atoms. Most metals' empty p shells aren't projected on, so their neighbours' counts and shares take in part of that weight."], "caution": "The crystal's structure or ground state is in some doubt; see the notes after the results.", "values": {"filled_shells": {"Zr 4d": {"electrons_per_atom": 3.0, "centre_eV": -2.31, "lower_mark_eV": -5.8, "upper_mark_eV": -0.4}, "Pd 4d": {"electrons_per_atom": 9.2, "centre_eV": -3.71, "lower_mark_eV": -4.9, "upper_mark_eV": -2.2}, "Ga 4s": {"electrons_per_atom": 1.2, "centre_eV": -6.86, "lower_mark_eV": -8.3, "upper_mark_eV": -2.1}, "Ga 4p": {"electrons_per_atom": 2.4, "centre_eV": -2.8, "lower_mark_eV": -5.3, "upper_mark_eV": -0.5}}, "states_at_the_fermi_level_per_eV_per_atom": 0.47, "mean_states_per_eV_per_atom_in_ranges_from_the_fermi_level": {"−1.5 to 0 eV": 0.61, "−0.3 to 0 eV": 0.51, "0 to 0.3 eV": 0.51, "0 to 1.5 eV": 0.52}, "shares_at_the_fermi_level_percent": {"Zr 4d": 49, "Ga 4p": 28, "Pd 4d": 14, "Ga 4s": 2, "the rest": 6}, "states_at_the_fermi_level_per_eV_per_atom_of_its_element": {"Zr 4d": 0.7, "Pd 4d": 0.2, "Ga 4s": 0.034, "Ga 4p": 0.39}}, "structure": {"cell": {"a": 4.486, "c": 5.887}, "sites": [["Zr", "2a", 0, 0, 0], ["Pd", "2c", "1/3", "2/3", 0.25], ["Ga", "2d", "1/3", "2/3", 0.75]], "relaxed_in": "r²SCAN", "starting_structure": "a calculated one from the Alexandria database"}, "ground_state": {"method": "r²SCAN", "program": "our DFT code", "energy_above_hull_meV_per_atom": 46, "magnetic_order": "antiferromagnetic", "kind_of_order_is_decided_in_this_method": false}, "notes_on_the_results": {"notes": ["Within 1.5 eV of the Fermi level the density of states, per eV and atom and averaged over about 0.1 eV, is highest (0.75) at −0.50 eV. It stays above half of that from −1.88 to +0.97 eV, which reaches beyond those 1.5 eV. Within 1.5 eV of the Fermi level it is lowest (0.34) at +1.10 eV.", "The remaining notes are on the crystal's structure and ground state.", "The crystal lies 46 meV per atom above another structure of this formula, one built by analogy with a form of HfPdGe, in space group P2_1/m.", "The magnetic order is undecided, since the lowest states are too close to rank with confidence. Only some starts reach its moments, and DFT often gives such a metal moments that the real one lacks, so this one's may not be real."]}, "run_times": {"this_property": ["Our DFT code, r²SCAN single point with density of states (12 atoms, 9×9×9 k-mesh, 17×17×17 k-mesh for the density of states, spin-polarised): 7.7 min on 16 vCPUs (Intel Xeon)."]}}